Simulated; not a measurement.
{"formula": "K2GeF6", "space_group": "P-3m1", "property": "Seebeck coefficient against doping and temperature", "of": {"carriers": "electrons"}, "method": {"name": "Boltzmann equation at a constant relaxation time, on HSE06's bands with spin–orbit coupling, as our own script fitted them to its levels and r²SCAN's", "program": "The DFT code and BoltzTraP2 26.3.1", "known_error": "In our only tests with gaps over 1 eV in r²SCAN, on three oxides and TiCoSb, whose gaps reach 2.2 eV, it fell short of all 14 measured coefficients, typically by a third."}, "notes": ["BoltzTraP2 interpolated the bands from 66 k-points that symmetry leaves distinct, and misses further points near the edges by about 1 meV.", "Each mass is that of one parabolic band with as many electrons and the same conductivity or Seebeck coefficient.", "The values without an axis are for grains of all orientations side by side.", "While one sign of carrier conducts, the coefficient depends on how the relaxation time changes with energy, and not on its length. The second set of values has scattering in proportion to the density of states, which in doped crystals missed measurements by more, nearly always falling short, and sometimes had the wrong sign.", "The highest power factor is sought among the dopings of 10¹⁷ to 10²¹ per cm³ that give the coefficient the carriers' own sign, and leave the Fermi level within 0.5 eV of the gap.", "Doping only moves the Fermi level in the static crystal's bands, which is crude at 10²¹ per cm³. Phonon drag and polarons are left out, and whether the crystal can be so doped or so heated isn't calculated.", "The remaining notes are on the crystal's structure and ground state.", "The gap of a halide in r²SCAN is typically 25 to 35% too narrow, by our tests."], "caution": "Some of these results are doubtful; see the notes after them.", "structure": {"cell": {"a": 5.61, "c": 4.614}, "sites": [["K", "2d", "1/3", "2/3", 0.2991], ["Ge", "1a", 0, 0, 0], ["F", "6i", 0.1539, 0.8461, 0.7805]], "relaxed_in": "r²SCAN", "starting_structure": "a measured one from the Crystallography Open Database"}, "values": {"net_doping_per_cm3": [1e+18, 1e+19, 1e+20, 1e+21], "seebeck_coefficient_microvolt_per_K": {"300 K": [-432, -239, -83, null], "600 K": [-522, -326, -146, null], "900 K": [-576, -378, -190, null]}, "seebeck_coefficient_with_scattering_by_density_of_states_microvolt_per_K": {"300 K": [-383, -195, -56, null], "600 K": [-474, -278, -106, null], "900 K": [-525, -329, -145, null]}, "seebeck_coefficient_by_axis_microvolt_per_K": {"a": {"300 K": [-433, -240, -84, null], "600 K": [-523, -326, -146, null], "900 K": [-576, -379, -191, null]}, "c": {"300 K": [-432, -239, -83, null], "600 K": [-522, -325, -145, null], "900 K": [-574, -377, -189, null]}}, "conductivity_over_relaxation_time_1e18_per_ohm_m_s": {"300 K": [0.045, 0.45, 4.3, null], "600 K": [0.043, 0.43, 4.2, null], "900 K": [0.042, 0.42, 4.1, null]}, "conductivity_over_relaxation_time_by_axis_1e18_per_ohm_m_s": {"a": {"300 K": [0.046, 0.46, 4.5, null], "600 K": [0.045, 0.45, 4.4, null], "900 K": [0.044, 0.44, 4.3, null]}, "c": {"300 K": [0.041, 0.41, 4.0, null], "600 K": [0.04, 0.4, 3.9, null], "900 K": [0.039, 0.38, 3.8, null]}}, "fermi_level_above_the_conduction_band_bottom_eV": {"300 K": [-0.06, 0.0, 0.12, null], "600 K": [-0.18, -0.06, 0.1, null], "900 K": [-0.33, -0.14, 0.07, null]}, "conductivity_mass_in_electron_masses": {"300 K": [0.63, 0.63, 0.65, null], "600 K": [0.65, 0.65, 0.67, null], "900 K": [0.67, 0.67, 0.68, null]}, "seebeck_mass_in_electron_masses": {"300 K": [0.62, 0.62, 0.63, null], "600 K": [0.63, 0.63, 0.63, null], "900 K": [0.63, 0.63, 0.64, null]}, "highest_power_factor_over_relaxation_time_1e10_W_per_m_K2_s": {"300 K": 3.3, "600 K": 9.0, "900 K": 16}, "doping_at_that_power_factor_per_cm3": {"300 K": 4e+19, "600 K": 1e+20, "900 K": 2e+20}, "seebeck_coefficient_at_that_power_factor_microvolt_per_K": {"300 K": -129, "600 K": -136, "900 K": -139}, "gap_of_these_bands_eV": 8.74}, "ground_state": {"method": "r²SCAN", "program": "dft", "energy_above_hull_meV_per_atom": 0, "magnetic_order": "none"}, "notes_on_the_results": {"notes": ["The bands are r²SCAN's, corrected by a fit to HSE06's own levels at 50 k-points. Near the edges the fit misses a point that is left out of it by about 3 meV, on average.", "The bands have a gap of 8.74 eV, against a gap of 7.27 eV in r²SCAN with spin–orbit coupling.", "Within 0.3 eV of their bottom, the conduction bands have minima at Γ (one valley).", "A null Seebeck coefficient at one doping is where the Fermi level would lie over 0.5 eV beyond the gap, which wasn't calculated."]}, "run_times": {"this_property": ["r²SCAN+SOC single point with band energies, 2 runs (9 atoms, 80 k-points, bands at 51 k-points): 7 to 10 s each on 16 vCPUs (AMD EPYC).", "r²SCAN+SOC single point with band energies, 2 runs (9 atoms, 80 k-points): 10 s (bands at 4 k-points) and 20 s (bands at 12 k-points) on 4 vCPUs (Intel Xeon).", "Gaussian-process model of a hybrid's correction to the bands, 3 runs: 1 to 2 s each on 4 vCPUs (Intel Xeon), summing to 5 s.", "HSE06+SOC single point with band energies, 2 runs (9 atoms, 48 k-points, light settings): 57 s (bands at 21 k-points) and 67 s (bands at 17 k-points) on 16 vCPUs (AMD EPYC).", "BoltzTraP2, band interpolation and Boltzmann transport (9 atoms, 12 bands, 66 irreducible k-points): 6 s on 4 vCPUs (Intel Xeon).", "BoltzTraP2, band interpolation and search for valleys (9 atoms, 12 bands, 66 irreducible k-points): 2 s on 4 vCPUs (Intel Xeon).", "Together these used 40 vCPU-minutes."]}}